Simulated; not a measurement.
{"step": "Ru(dmbd)(CO)3* → Ru(CH3C(CH)C(CH2)CH3)(CO)3* + H*", "abbreviations": {"dmbd": "2,3-dimethylbutadiene, C6H10"}, "face": "Ru(10-15)", "about": "Part of a network of reactions for the thermal atomic layer deposition of Ru on itself. The slab was cut from the crystal at rev-vdW-DF2's lattice (a = 2.711, c = 4.276 Å), and is 7.2 Å thick, with its lowest 50% of atoms held. It has narrow (0001) terraces, between steps of both close-packed sorts. In rev-vdW-DF2's tests of this slab with Cl, CO and an adatom, a finer k-mesh than the energies' moved an energy of adsorption by up to 0.01 eV (0.6%), a wider cell (where the site was the same) by 0.01 eV (0.6%), and more held layers by 0.13 eV (7.0%), where the percentages are of those energies' mean size.", "method": "Plane-wave PAW DFT in our DFT code. rev-vdW-DF2 made the structures and vibrations, from starts that learned potentials proposed, and r²SCAN+rVV10, optB88-vdW and RPBE are single points on those structures. optB88-vdW is close kin to rev-vdW-DF2, so their agreement shows little, and RPBE has no dispersion, so it binds large fragments too weakly. A star marks what is adsorbed. Each fragment is alone in its cell on a clean face, where a film that grows is crowded and rough. Energies are electronic, with no zero-point energy unless they say so. The slab is Ru100, with its lowest 50 atoms held, in a cell of 1.69 nm² by 27.5 Å, with a dipole correction. Its k-mesh is 2×2 shifted for structures and 2×2 shifted for energies, which are extrapolated from a Gaussian smearing of 0.2 eV. Each energy had a search for lower electronic states. rev-vdW-DF2's also tested for a magnet, and the other methods have spin only where it found one. Wavenumbers are with the slab held still, so by the reduced mass the stretch of a bond to one of its atoms is too low, by up to about half where that atom is much the lighter. Reactants and products are each at their lowest found, and apart, from runs that aren't among those timed here. For a metal complex that any cycle doses, a whole silane, H2, O2, O3 and N2O, that is only among the forms in which it lands from the gas. Free molecules and solids were relaxed in rev-vdW-DF2 too, in cells and meshes of their own, and each method has one cutoff for them and the slab. Atoms count as bonded within 1.22 times the sum of their covalent radii plus 0.1 Å, and hollows of different stacking aren't told apart.", "search": "The learned potential PET-MAD began 18 scans and 40 guesses with the bonds half made, and refined the lowest, which it also tried at 24 other places. Another learned potential climbed from 32 copies of the lowest tops. A second search began from a low pose of Ru(dmbd)(CO)3* that DFT had relaxed. DFT tried 4 of the lowest paths, and a lower one may exist. Moves between sites and conformers are taken to be faster than the step. One calculator jumped between all these structures, which is the likely cause of any warning on its trajectory's energy.", "known_errors": ["Against 15 barriers of small molecules on Ru, Rh, Ir and NiAl, derived from measurements (three are those of functionals that match molecular beams, one of them RPBE), the mean absolute error was 0.41 eV (46% of the mean size) in rev-vdW-DF2, 0.50 (55%) in r²SCAN+rVV10, 0.35 (39%) in optB88-vdW and 0.16 (18%) in RPBE. On average rev-vdW-DF2 put the 7 from the gas 0.56 eV (77%) too low, the 5 splittings on the surface 0.29 eV (31%) too low and the 3 recombinations 0.28 eV (22%) too high. In rev-vdW-DF2, 29 differences between them of over 0.2 eV (0.87 on average) were 58% off, and 86% had the right sign. So rev-vdW-DF2 missed our pass mark (0.2 eV and 25%, with differences under 50% off and 85% right in sign). RPBE met it. Trends between faces are barely tested. No measured case had a halogen, a precursor or a large ligand, or was on Mo or a silicide.", "In all 26 whole reactions that were checked against tabulated enthalpies (of metal halides, carbonyls and RuO₄), all four methods put the way from the gaseous precursor to the film too far uphill, by a mean 1.6 to 1.9 eV a molecule (47% to 57% of the mean size). Their spread doesn't show this error, and how it's shared among the steps is unknown.", "A random 162 steps were searched again on PET-MAD alone, about three times as hard and from another seed. In rev-vdW-DF2 its top was over 0.1 eV lower (about 14% of a typical barrier) in 24, and that much higher in 11. Only 10 of the lower ones were converged saddles that lead to the products, and those were at most 0.5 eV lower.", "As a test of the program alone, VASP made r²SCAN+rVV10 single points on the same structures for 1099 steps of smaller fragments without spin. Its barriers differed from our DFT code's by a mean 0.004 eV (0.6% of their mean size), and by at most 0.03."], "outcome": "The top is a saddle that was converged on DFT's forces, with a negative curvature along its mode. DFT relaxations from its two sides gave the structures before and after it. Those could stop at 0.05 eV/Å, so either may be a shelf and no true minimum.", "top_above_the_reactants_eV": {"rev-vdW-DF2": 0.59, "r²SCAN+rVV10": 0.62, "optB88-vdW": 0.63, "RPBE": 0.6, "range": "0.04 eV, 7% of their mean size (0.04 eV without RPBE)"}, "top_above_the_free_molecule_eV": {"rev-vdW-DF2": -4.25, "r²SCAN+rVV10": -4.98, "optB88-vdW": -4.04, "RPBE": -1.29, "range": "3.69 eV, 101% of their mean size (0.94 eV without RPBE)", "signs": "agree"}, "reaction_energy_eV": {"rev-vdW-DF2": -0.71, "r²SCAN+rVV10": -0.71, "optB88-vdW": -0.64, "RPBE": -0.88, "range": "0.24 eV, 33% of their mean size (0.07 eV without RPBE)", "signs": "agree"}, "rates": {"about": "By transition-state theory, at kT/h over the highest in free energy of the top and the two sides, with no tunnelling, diffusion or count of equivalent paths. Where two fragments meet, a constant is per site, and is to be multiplied by both coverages. The adsorbate's atoms vibrate harmonically on a rigid slab, with imaginary modes and those under 50 cm⁻¹ raised to that, which understates the entropy of what is loosely bound.", "°C": [200, 300, 400], "forward": {"rev-vdW-DF2_zero_point_change_to_the_top_eV": -0.15, "rev-vdW-DF2_prefactor_over_the_top_at_300_°C_per_s": "1.1e+13", "log10_rate_constant_per_s": {"rev-vdW-DF2": [8.2, 9.1, 9.8], "r²SCAN+rVV10": [8.0, 8.9, 9.6], "optB88-vdW": [7.9, 8.8, 9.5], "RPBE": [8.2, 9.1, 9.8], "range": [0.3, 0.3, 0.3], "range_without_RPBE": [0.3, 0.3, 0.3]}}, "backward": {"rev-vdW-DF2_zero_point_change_to_the_top_eV": 0.03, "rev-vdW-DF2_prefactor_over_the_top_at_300_°C_per_s": "1.4e+12", "log10_rate_constant_per_s": {"rev-vdW-DF2": [-2.1, 0.4, 2.2], "r²SCAN+rVV10": [-2.4, 0.2, 2.0], "optB88-vdW": [-1.7, 0.7, 2.4], "RPBE": [-4.0, -1.2, 0.8], "range": [2.3, 1.9, 1.6], "range_without_RPBE": [0.7, 0.5, 0.4]}}, "from_the_gas": {"about": "Of an ideal gas that is trapped at every collision, and then either leaves or takes this step, on 15 sites a nm².", "collisions_per_site_and_s_at_10_Pa": [4900.0, 4500.0, 4100.0], "log10_chance_per_collision": {"rev-vdW-DF2": [0.0, 0.0, 0.0], "r²SCAN+rVV10": [0.0, 0.0, 0.0], "optB88-vdW": [0.0, 0.0, 0.0], "RPBE": [0.0, 0.0, 0.0], "range": [0.0, 0.0, 0.0], "range_without_RPBE": [0.0, 0.0, 0.0]}}}, "in_rev-vdW-DF2": {"apart": {"Ru(dmbd)(CO)3*": "Ru to 5 Ru; C to 2 Ru (×2); C to 1 Ru (×2); O to 1 Ru (×2)", "Ru(CH3C(CH)C(CH2)CH3)(CO)3*": "Ru to 5 Ru; C to 2 Ru (×2); C to 1 Ru (×4); O to 1 Ru", "H*": "H to 2 Ru"}, "along_the_path": {"before": {"eV_against_the_top_on_the_structures_mesh": -0.59, "parting_C2–H3_Å": 1.13, "bonded": "Ru to 5 Ru; C to 2 Ru (×2); C to 1 Ru (×2); O to 1 Ru (×2)"}, "top": {"eV_against_the_top_on_the_structures_mesh": 0.0, "parting_C2–H3_Å": 1.69, "bonded": "Ru to 5 Ru; C to 2 Ru (×2); H to 1 Ru; C to 1 Ru (×3); O to 1 Ru (×2)"}, "after": {"eV_against_the_top_on_the_structures_mesh": -0.55, "parting_C2–H3_Å": 2.61, "bonded": "Ru to 5 Ru; C to 2 Ru (×2); H to 2 Ru; C to 1 Ru (×2); O to 1 Ru (×2)"}}, "at_the_top": {"bonds_to_the_slab_Å": {"Ru1–Ru(s)": [2.68, 2.75, 2.8, 2.8, 2.9], "C2–Ru(s)": [2.02, 2.18], "H3–Ru(s)": [1.68], "C5–Ru(s)": [2.2], "C10–Ru(s)": [2.52], "C18–Ru(s)": [2.03], "O19–Ru(s)": [2.33], "C22–Ru(s)": [2.11, 2.35], "O23–Ru(s)": [2.23]}, "own_bonds_Å": {"C2–C5": 1.45, "C5–C6": 1.51, "C5–C10": 1.44, "Ru1–C11": 2.24, "C10–C11": 1.46, "C10–C14": 1.51, "Ru1–C18": 2.05, "C18–O19": 1.22, "Ru1–C20": 1.9, "C20–O21": 1.16, "Ru1–C22": 2.02, "C22–O23": 1.23}, "bader_charge_e": -1.23, "bader_charges_e": {"Ru1": 0.52, "C2": -0.29, "C5": -0.07, "C6": 0.02, "C10": -0.05, "C11": -0.12, "C14": 0.02, "C18": 0.57, "O19": -1.11, "C20": 0.91, "O21": -1.12, "C22": 0.47, "O23": -1.1}, "work_function_eV": {"clean": 4.87, "with_it": 4.62}, "d_band_centre_of_the_bonded_atoms_when_clean_eV": -1.43, "largest_move_of_a_slab_atom_Å": 0.18, "wavenumbers_cm-1": "861i 49 61 86 94 95 106 130 145 147 155 175 190 197 205 214 271 311 311 330 345 372 377 390 404 411 438 444 464 470 479 504 529 565 615 720 756 852 891 958 977 985 999 1018 1087 1164 1205 1301 1347 1354 1365 1408 1415 1433 1441 1448 1476 1540 1745 1944 2893 2910 2945 2991 2991 2992 3010 3033 3063", "structure_Å": "Ru1 0.00 0.00 0.88; C2 3.26 -1.83 1.54; H3 4.45 -3.02 1.57; H4 2.43 -2.38 2.00; C5 3.63 -0.52 2.04; C6 5.07 -0.14 2.28; H7 5.32 -0.29 3.35; H8 5.75 -0.78 1.69; H9 5.29 0.91 2.03; C10 2.56 0.34 2.45; C11 1.22 -0.14 2.75; H12 1.15 -1.20 3.02; H13 0.71 0.49 3.49; C14 2.88 1.74 2.90; H15 3.67 2.23 2.32; H16 3.21 1.70 3.96; H17 1.99 2.39 2.88; C18 -0.09 2.03 1.11; O19 -0.56 3.02 1.66; C20 -1.49 -0.23 2.03; O21 -2.30 -0.34 2.85; C22 0.25 -1.98 0.57; O23 0.26 -3.03 1.21; Ru(s) -0.58 1.01 -1.54; Ru(s) 0.73 -1.44 -1.41; Ru(s) -1.92 -1.29 -0.70; Ru(s) 1.50 2.07 -0.15; Ru(s) 2.75 -0.34 0.03; Ru(s) 4.08 -2.76 -0.05; Ru(s) 0.14 4.40 -0.09; Ru(s) -0.58 -3.75 -0.72"}}, "notes": ["Whatever has over nine atoms other than H is in a wider cell than the rest. Each energy is taken against its own cell's clean slab."], "doubts": ["Some of these results are doubtful; see the notes after them."], "notes_on_the_results": {"doubts": ["On PET-MAD the molecule broke as it landed in 18 of 112 tries, so it probably also has a faster way to split than this one."]}, "run_times": ["a search for a fragment's poses with the learned potential PET-MAD (123 atoms): 3,363 s on 16 vCPUs (Intel Xeon).", "a search for a step's saddles with the learned potential PET-MAD, 2 runs (123 atoms): 1,713 to 2,585 s each on 16 vCPUs (AMD EPYC, Intel Xeon).", "rev-vdW-DF2 search for a saddle and its ends in our DFT code, with the learned potential PET-MAD choosing the steps, 2 runs (123 atoms): 2,045 to 2,294 s each on 16 vCPUs (AMD EPYC).", "rev-vdW-DF2 relaxation of a slab in our DFT code (100 atoms): 60 s on 16 vCPUs (AMD EPYC).", "rev-vdW-DF2 single point on a slab in our DFT code, with a search for lower electronic states, 3 runs (100 to 123 atoms): 54 to 902 s each on 16 vCPUs (AMD EPYC).", "r²SCAN+rVV10 single point on a slab in our DFT code, with a search for lower electronic states, 2 runs (100 to 123 atoms): 431 to 494 s each on 16 vCPUs (AMD EPYC, Intel Xeon).", "optB88-vdW single point on a slab in our DFT code, with a search for lower electronic states, 2 runs (100 to 123 atoms): 97 to 124 s each on 16 vCPUs (AMD EPYC).", "RPBE single point on a slab in our DFT code, with a search for lower electronic states, 2 runs (100 to 123 atoms): 82 to 89 s each on 16 vCPUs (Intel Xeon).", "searches for saddles and their ends with a learned potential, and not DFT (123 atoms): 32 s on one shared H100.", "rev-vdW-DF2 force constants of an adsorbate by finite differences in our DFT code, 4 runs (123 atoms): 1,714 to 3,091 s each on 16 vCPUs (AMD EPYC, Intel Xeon)."]}